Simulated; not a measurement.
{"formula": "Ca2MgAs2", "space_group": "Cmc2_1", "property": "point defect", "of": {"defect": "Ca vacancy", "site": ["Ca", "4a", 0, 0.0345, 0]}, "method": {"name": "r²SCAN+rVV10 supercell at one k-point, searched from several starting structures in PBEsol, corrected for its size, and set against HSE06's band edges", "program": "VASP 6.6.1, with our DFT code for the band edges and the permittivity, and pydefect 0.10.1 for the correction"}, "notes": ["Charges from +2 to −2 were calculated, in a supercell of 50 atoms whose images lie 11.0 Å apart. There, at one mean-value k-point, away from Γ, VASP relaxed 29 defect structures with PBEsol, and then, with r²SCAN+rVV10, the best at each charge that the defect held. A relaxation stops, often at its first step in the second functional, once it is predicted to gain under 4 meV more in the first or 8 meV in the second, and that gain is counted. One that runs out of steps may have up to 50 meV left. The size correction (after Kumagai and Oba) uses a static permittivity of 14.3 to 15.1 by axis. Of two sites it is on the one that is lowest at a charge of −2, by 0.44 eV in PBEsol. Its other charges were started only there, and on another site its levels may differ.", "The remaining notes are on the crystal's structure and ground state.", "The gap in r²SCAN+rVV10 is typically 20 to 30% too narrow, by our tests."], "caution": "Some of these results are doubtful; see the notes after them.", "structure": {"cell": {"a": 4.284, "b": 16.198, "c": 7.205}, "sites": [["Ca", "4a", 0, 0.0345, 0], ["Ca", "4a", 0, 0.2013, 0.3364], ["Mg", "4a", 0, 0.4022, 0.157], ["As", "4a", 0, 0.1767, 0.7513], ["As", "4a", 0, 0.4383, 0.7918]], "relaxed_in": "r²SCAN+rVV10", "starting_structure": "a calculated one, made by putting other elements into a structure from the Materials Project or the Crystallography Open Database and relaxing it with the learned potential PET-OMat"}, "values": {"host_band_gap_eV": 1.9, "stable_charges": [2, -1, -2], "further_charges_may_be_stable": true, "transition_levels": [{"charges": "+2/-1", "above_valence_band_eV": 0.1, "below_conduction_band_eV": 1.79}, {"charges": "-1/-2", "above_valence_band_eV": 0.16, "below_conduction_band_eV": 1.74, "kind": "shallow acceptor"}], "formation_energy_with_fermi_level_at_valence_band_top_eV": {"+2": 2.95, "+1": 3.64, "-1": 3.26, "-2": 3.42}, "formation_energy_with_fermi_level_in_mid_gap_eV": 1.52, "growth_for_these_energies": {"favours_the_defect": "most", "chemical_potentials_from_elements_at_0_K_eV": {"Ca": -1.66}, "in_equilibrium_with": ["solid CaMg₂As₂ from the Materials Project", "solid Ca₄As₃ from the Materials Project"]}, "opposite_growth": {"chemical_potentials_from_elements_at_0_K_eV": {"Ca": -0.57}, "in_equilibrium_with": ["elemental Mg", "solid Ca₃As₂ from our own calculations"], "adds_to_formation_energy_eV": 1.09}}, "ground_state": {"method": "r²SCAN+rVV10", "program": "our DFT code", "energy_above_hull_meV_per_atom": 0, "magnetic_order": "none"}, "notes_on_the_results": {"notes": ["Aligned by the mean electrostatic potential, HSE06's valence-band top lies 0.19 eV below r²SCAN+rVV10's, and its conduction-band bottom 0.12 eV above r²SCAN+rVV10's, whose gap is 1.59 eV with the supercell's settings. Unless it is said below, a deep level stays put while those edges move, so its depth changes by that edge's shift.", "The level (+2/−1) takes more than one electron at once (negative U), and there the charge +1 lies 0.59 eV higher and 0 lies 0.06 eV higher by a hydrogen-like estimate. The level (−1/−2) is shallow: no deeper state of its hole was found by a search that began in PBEsol, and a hydrogen-like model with a calculated band mass of 0.66 free-electron masses binds it by roughly 0.16 eV.", "At a charge of −2, one Ca atom nearby moves 1.0 Å towards the site, and then has 5 As at 2.97 to 3.15 Å and 1 Mg at 3.59 Å. At a charge of +2, one As atom nearby moves 2.7 Å, into the empty site, and then has 2 As at 2.59 Å and 2 Mg at 2.95 Å.", "At a charge of 0 it or the atoms near it can rearrange, but the best such structure that was found misses being stable by 0.44 eV where it comes nearest: one As atom nearby moves 1.2 Å towards the site, and then has 2 Mg at 2.51 to 2.66 Å, 1 As at 2.69 Å and 2 Ca at 3.39 Å, while one other As atom moves 0.7 Å towards the site.", "At a charge of 0 or above, the vacancy's holes can bond the anions around it in many ways. So further starting structures brought those anions together, or moved one towards the empty site. The most promising new structures, if any, were also relaxed in r²SCAN+rVV10, and count where it finds them clearly lower. A still lower one isn't ruled out. That near the valence-band top, and at so high a charge, (+2/−1) may not lie in the gap at all, given the error of the correction for the cell's size.", "With the Fermi level less than 0.19 eV below the conduction-band bottom its energy is below zero, so it would form until it had pushed the Fermi level back.", "At a charge of +2 it has in effect become As on Ca's site beside a vacancy of As. No barrier to that change was calculated, so a plain vacancy may persist, with other levels. Only the nearest neighbours are listed, so longer bonds may be left out."], "on_the_method": {"known_error": "This sort of defect wasn't checked systematically, but donors' levels deeper than 0.1 eV were 0.4 eV from measured ones on average, and anion vacancies' 0.6 eV; formation energies were 0.5 eV off for Schottky and Frenkel pairs, nearly all in halides, and a like calculation of neutral oxygen vacancies was 0.8 eV off."}}, "run_times": {"this_property": ["Our DFT code, r²SCAN single point, 2 runs (10 atoms): 10 s (48 k-points) and 23 s (162 k-points) on 4 vCPUs (AMD EPYC).", "Our DFT code, r²SCAN single point with band energies, 4 runs (10 atoms, 48 k-points): from 9 s (bands at 7 k-points) to 32 s (bands at 67 k-points) on 4 vCPUs (AMD EPYC), summing to 66 s.", "Our DFT code, HSE06 single point with band energies (10 atoms, 48 k-points, bands at 2 k-points): 75 s on 16 vCPUs (AMD EPYC).", "Our DFT code, r²SCAN single point with band energies (10 atoms, 80 k-points, bands at 4 k-points): 14 s on 4 vCPUs (AMD EPYC).", "Our DFT code, r²SCAN DFPT Γ-point phonons, permittivity and Born charges with their ground state (10 atoms, 60 k-points, further k-points of its own for the field's response): 41 s on 16 vCPUs (AMD EPYC).", "pydefect, finite-size charge corrections, 22 runs: 2 to 3 s each on 4 vCPUs, summing to 49 s.", "Its runs, timed or not, include those on the perfect crystal, and any on an element, but not those behind its hull of competing phases."]}}